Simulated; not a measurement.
{"formula": "CH3CsN2O", "space_group": "P2_12_12_1", "property": "Bader charges", "method": {"name": "r²SCAN+rVV10, with Bader's analysis of the density", "program": "our DFT code", "known_error": "In our tests on over 100 crystals, our DFT code's and VASP's mean charges of an element differed by 0.01 e in the median, and by about 0.3 e at most, in perchlorates, where our DFT code's match a calculation with all the electrons."}, "notes": ["Sites are numbered by element in the order of the structure's list, and are given only where an element's atoms differ by 0.05 e or more.", "A Bader charge is not an oxidation state: in a salt it's usually smaller, and in an alloy it also counts how the atoms share the space.", "Our own script averages the atoms' charges, and gives any maximum of the density on a bond between two like atoms of a non-metal or metalloid to those atoms.", "The remaining notes are on the crystal's structure and ground state.", "The gap in r²SCAN+rVV10 is typically 20 to 30% too narrow, by our tests."], "values": {"mean_charges_e": {"Cs": 0.88, "C": 1.85, "O": -1.33, "N": -1.34, "H": 0.42}, "charges_of_unlike_sites_e": {"H1": 0.46, "H2": 0.35, "H3": 0.47}, "mean_basin_volumes_Å3": {"Cs": 36.1, "C": 4.3, "O": 17.0, "N": 16.8, "H": 2.9}}, "structure": {"cell": {"a": 6.37, "b": 7.179, "c": 8.81}, "sites": [["Cs", "4a", 0.1526, 0.0761, 0.1279], ["C", "4a", 0.1911, 0.5842, 0.0489], ["O", "4a", 0.0406, 0.4682, 0.0627], ["N", "4a", 0.1762, 0.393, 0.6719], ["N", "4a", 0.2179, 0.6859, 0.9238], ["H", "4a", 0.0402, 0.3198, 0.6544], ["H", "4a", 0.1555, 0.229, 0.439], ["H", "4a", 0.181, 0.4929, 0.7549]], "relaxed_in": "r²SCAN+rVV10", "starting_structure": "a calculated one from the Materials Project"}, "ground_state": {"method": "r²SCAN+rVV10", "program": "our DFT code", "energy_above_hull_meV_per_atom": 4, "magnetic_order": "none"}, "run_times": {"this_property": ["Our DFT code, r²SCAN+rVV10 single point with Bader charges (32 atoms, 96 k-points): 16 s on 16 vCPUs (AMD EPYC)."]}}